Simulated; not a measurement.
{"formula": "Ca3LaZn8", "space_group": "R3m", "property": "optical response and colour of a metal", "method": {"name": "r²SCAN", "program": "dft", "known_error": "In our tests on 21 metals, its reflectance near 633 nm missed the measured one by 4 percentage points in the median, but by 19 to 28 in copper, TiN and AuAl₂, and in an earlier test by 38 in VN."}, "notes": ["The spectrum is that of independent particles, without local fields or spin–orbit coupling. The free electrons' damping isn't calculated, but taken as 0.1 eV. The transitions between bands are smeared by 0.1 eV, and their lifetimes, which would smooth peaks and dips, are left out.", "A reflectance is a flat surface's at normal incidence, and the colour is that of its mirror reflection in daylight. They and ε are means over polarisations. The film is free-standing and has that mean ε, and the sunlight is AM1.5G. The sphere is far smaller than the wavelength, and a value for a range is a mean over photon energy.", "r²SCAN misplaces the f levels of La, so the transitions from or to them are unreliable.", "The lowest plasmon is taken as the first energy at which ε₁ rises through zero with an ε₂ under 2, or under 5 if that zero is sharp. The strongest peak of energy loss can lie far higher. Over 8 eV ε₁ often grazes zero, so the plasmon can be many eV wide, and another zero could have counted. Its energy hasn't been tested against measurement."], "structure": {"cell": {"a": 5.53, "c": 27.198}, "sites": [["Ca", "3a", 0, 0, 0], ["Ca", "3a", 0, 0, 0.1245], ["Ca", "3a", 0, 0, 0.4976], ["La", "3a", 0, 0, 0.6223], ["Zn", "3a", 0, 0, 0.3119], ["Zn", "3a", 0, 0, 0.8099], ["Zn", "9b", 0.1661, 0.8339, 0.3953], ["Zn", "9b", 0.1679, 0.8321, 0.8935]], "relaxed_in": "r²SCAN", "starting_structure": "a calculated one from the Alexandria database"}, "values": {"unscreened_plasma_energy_of_free_electrons_eV": 4.17, "least_unscreened_plasma_energy_over_polarisations_eV": 3.86, "polarisation_of_plasmon_and_onset": "across c", "lowest_plasmon_eV": 11.63, "interband_onset_eV": null, "reflectance_percent": {"450 nm": 66, "550 nm": 68, "633 nm": 76, "650 nm": 77}, "permittivity_at_633_nm": {"ε1": -17, "ε2": 13}, "interband_ε2": {"0.5 eV": 99, "0.75 eV": 60, "1 eV": 48, "1.25 eV": 46, "1.5 eV": 32, "2 eV": 12, "3 eV": 5.8, "5 eV": 6.4}, "plasmonic_quality_−ε1/ε2_at_633_nm": 1.3, "colour_CIELAB": {"L*": 87, "a*": 4, "b*": 3, "C*": 4}, "sunlight_absorbed_by_an_opaque_piece_percent": 27, "daylight_through_a_10_nm_film_percent": 31, "width_of_hyperbolic_range_eV": 0.0, "absorption_of_a_small_sphere_in_water_um2_per_um3": {"400 to 700 nm": 21, "700 to 1350 nm": 2.9}, "mean_interband_ε2_from_800_to_2500_nm": 52}, "ground_state": {"method": "r²SCAN", "program": "dft", "energy_above_hull_meV_per_atom": 48, "magnetic_order": "none"}, "notes_on_the_results": {"notes": ["The free electrons' plasma energy is 4.17 eV (4.3 across c and 3.9 along c). The plasmon is given for light polarised across c, where the crystal conducts best. With the transitions between bands, the lowest plasmon lies at 11.63 eV, where that polarisation's ε₁ rises through zero and ε₂, with the free electrons' part, is 0.48.", "Up to 8 eV, the mean ε₂ of the transitions between bands has a local peak of 7.1 at 5.2 eV. For light polarised across c, the ε₂ of the transitions between bands is already over 1 at 0.3 eV, the lowest energy that is looked at, so no onset is given. A clear window, in which it stays under 1 just above the plasmon, is looked for only where the plasmon lies under 5 eV.", "Between 0.5 and 5 eV, a small sphere of it in water absorbs with its most prominent peak at 3.48 eV, where its cross-section for each volume is 86 μm² per μm³ and ε is −3.0 + 4.1i for the polarisation that absorbs most. The sphere's plasmon needs ε₁ near −3.5 and a small ε₂."]}, "run_times": {"this_property": ["r²SCAN single point with independent-particle optics (12 atoms, 256 k-points, 169 bands, k·p interpolation between the k-points): 2.5 min on 4 vCPUs (Intel Xeon)."]}}